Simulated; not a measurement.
{"formula": "LiNO2·H2O", "space_group": "P2_1/c", "property": "one free layer's structure and bands, and the energy to peel it off the crystal", "method": {"name": "r²SCAN+rVV10, with HSE06 for the gap that is marked so", "program": "dft", "known_error": "In our tests its exfoliation energies lay within the wide scatter of measurements for three crystals and 35% under the one measurement for a fourth, the gaps of 11 monolayers were on average a fifth narrower than tunnelling spectra give on a substrate (which itself narrows them), and the ionisation energies of three dichalcogenides were within 0.15 eV of the usual values on a substrate, so that with the narrow gaps their affinities came out 0.4 to 0.6 eV too large, while wide-gap BN's ionisation energy was 1.5 eV too small. Those tests were all without HSE06."}, "notes": ["The layers touch through hydrogen atoms and may be held by hydrogen bonds, which hold none of the crystals in our tests.", "Here k is in the reciprocal vectors of the layer's cell.", "The layer's values leave out spin–orbit coupling.", "The shortest contact between the crystal's layers is H–O.", "The layer was relaxed with about 14 Å of vacuum between its images, keeping its symmetry, and wasn't tested for distortions or unstable vibrations. Its cell is converged to about 0.3% by its stress, with any steps made between relaxations in fixed cells.", "The space group and the ground state are the bulk crystal's, as are the sizes of the errors in the later notes, though their warnings about the method hold for the layer too.", "The remaining notes are on the crystal's structure and ground state.", "The gap in r²SCAN+rVV10 is typically 20 to 30% too narrow, by our tests."], "caution": "Some of these results are doubtful; see the notes after them.", "structure": {"free_layer": {"layer_group_in_its_standard_setting": "p11a", "cell": {"a": 3.249, "b": 5.986, "gamma": 100.85}, "columns": ["element", "x", "y", "height_Å"], "atoms": [["Li", 0.2418, 0.3598, -1.087], ["Li", 0.7418, 0.8598, 1.087], ["N", 0.5182, 0.7703, -1.638], ["N", 0.0182, 0.2704, 1.638], ["H", 0.6966, 0.2683, -2.903], ["H", 0.6391, 0.0574, -1.913], ["H", 0.1392, 0.5574, 1.913], ["H", 0.1966, 0.7683, 2.903], ["O", 0.3365, 0.6423, -2.506], ["O", 0.6929, 0.2276, -1.972], ["O", 0.5691, 0.6767, -0.523], ["O", 0.0691, 0.1767, 0.523], ["O", 0.1929, 0.7276, 1.972], ["O", 0.8365, 0.1423, 2.506]], "relaxed_in": "r²SCAN+rVV10"}, "bulk_crystal": {"cell": {"a": 3.236, "b": 14.029, "c": 6.398, "beta": 109.63}, "sites": [["Li", "4e", 0.1178, 0.1652, 0.3577], ["N", "4e", 0.2474, 0.1395, 0.7703], ["H", "4e", 0.429, 0.5369, 0.2412], ["H", "4e", 0.5808, 0.6146, 0.434], ["O", "4e", 0.1035, 0.2174, 0.6776], ["O", "4e", 0.3148, 0.0782, 0.6438], ["O", "4e", 0.4654, 0.6058, 0.2717]], "relaxed_in": "r²SCAN+rVV10", "starting_structure": "a measured one from the Crystallography Open Database"}}, "values": {"exfoliation_energy_meV_per_Å2": 38.6, "exfoliation_energy_meV_per_atom": 54, "layer_band_gap_eV": 3.23, "layer_gap_is_direct": null, "layer_least_direct_gap_eV": 3.27, "layer_least_direct_gap_at": "k = (0.5, −0.5)", "layer_band_gap_hse06_eV": 4.79, "layer_ionisation_energy_eV": 5.8, "layer_electron_affinity_eV": 2.57, "layer_magnetic_order": "none", "layer_thickness_between_outermost_nuclei_Å": 5.81, "layer_strain_when_freed_percent": {"least": -2.5, "greatest": 0.4}, "layer_spacing_in_the_crystal_Å": 7.01, "shortest_contact_between_layers_Å": 1.73}, "ground_state": {"method": "r²SCAN+rVV10", "program": "dft", "energy_above_hull_meV_per_atom": 78, "magnetic_order": "none"}, "notes_on_the_results": {"notes": ["The layer's gap comes out indirect, with its valence top at a point near k = (0.31, 0.37) and its conduction bottom at k = (0.5, 0), but by under 0.1 eV, too little for the method to settle.", "In HSE06, by the DFT code, at the same positions and without spin–orbit coupling, the layer's gap is 4.79 eV, direct or nearly so. The nitrite ion also absorbs light near 3.5 eV, by an excitation within the ion, which a band gap leaves out (in water at 354 nm: Holliman et al., 2017, Sci. Rep. 7, 11105). The crystal's gap in HSE06 is 4.80 eV."]}, "run_times": {"this_property": ["r²SCAN+rVV10 single point, 7 runs (28 atoms, 56 k-points): 7 to 8 s each on 16 vCPUs (AMD EPYC), summing to 54 s.", "r²SCAN+rVV10 single point, 2 runs (14 atoms, 28 k-points, cell with vacuum): 15 to 16 s each on 4 vCPUs (AMD EPYC).", "r²SCAN+rVV10 relaxation in a fixed cell, 7 runs: from 8 s (14 atoms, 28 k-points, cell with vacuum, 7 steps) to 15 s (28 atoms, 56 k-points, 9 steps) on 16 vCPUs (AMD EPYC), summing to 76 s.", "r²SCAN+rVV10 single point with band energies, 2 runs (14 atoms, 28 k-points, cell with vacuum): 12 s (bands at 57 k-points) and 17 s (bands at 104 k-points) on 16 vCPUs (AMD EPYC).", "HSE06 single point with band energies, 2 runs: 16 s (28 atoms, 20 k-points, bands at 2 k-points) and 19 s (14 atoms, 18 k-points, bands at 4 k-points, cell with vacuum) on 16 vCPUs (AMD EPYC).", "Together these used 54 vCPU-minutes."]}}